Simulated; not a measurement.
{"material": "VSn₂ on AlN(000-1)", "family": "contacts to nitride semiconductors", "design": {"semiconductor": "AlN", "face": "(000-1)", "contact": "VSn2"}, "name": "VSn₂ on AlN(000-1)", "semiconductor": "AlN", "semiconductor_face": "(000-1)", "contact": "VSn2", "contact_structure": "relaxed from COD 1528218", "contact_space_group": "Fddd", "spin": "none, so any magnetic order is left out", "terminating_element": null, "segregated_element": null, "method": "Periodic cells of alternating semiconductor and contact, each with two interfaces and its own orientation of the contact, which takes the strain. The learned potential PET-MAD chose each cell's endings and arrangement. Our DFT code then relaxed all but the semiconductor's middle in r²SCAN (PAW, 480 eV). A barrier joins r²SCAN's Fermi level to the bulk's HSE06 band edges through the electrostatic potential in that middle, with spin–orbit coupling in the valence edge. It is the named face's, and the interface energy is the mean of that face's and the opposite one's. The interface energy is against the bulk semiconductor and the strained contact, whose strain energy is the learned potential's, at the chemical potentials given, which are in the middle of any range that is left free, and against the pure element for any added atoms. That with no reservoir has each cell at the potentials that favour it least, of those that the two crystals allow. A relaxation has settled once its forces are under 0.12 eV/Å and the next step promises under 0.03 eV, or once they are under 0.35 eV/Å and two steps have gained under 0.03 eV.", "check_against_measurements": {"summary": "This method failed its comparison with measurements on such contacts. Against published electron barriers of 13 contacts on GaN and AlN, it was 1.16 eV off (root mean square), though studies of n-type and p-type layers differ by more than that among themselves. Within one study, the difference between two contacts was 1.00 eV off, which is worse than the 0.42 eV of predicting none. AlGaN₂, BN, most compounds and interface energies are unchecked. That comparison came before the search was made to favour stoichiometric faces, and a rerun of most of its cases was still worse than predicting none. The calculated gaps of GaN and AlN are 3.15 and 5.61 eV, against a measured 3.43 (Liu et al., MRS Proceedings) and 6.02 (Physical Review B 82, 075208, 2010). So these values are this method's, and aren't known to be a real contact's.", "properties": {}}, "notes": ["with one cell, the barrier is that of the arrangement found, and another search could give a different one", "on this polar face the barrier is rough, as the potential's slope in the semiconductor's middle is followed in a straight line to the face", "every interface is clean and at 0 K; the search lets the outer 3 to 4 Å of each crystal mix, which for a reactive metal can take up most or all of the contact, as that may be only 11 Å thick", "the search is short and can miss the lowest arrangement, and the barriers have no image lowering or band bending", "the k-mesh is shifted to leave out the zone's centre, so states at a band's very edge aren't sampled; a negative barrier means that the Fermi level lies in the band, and its size is rough", "VASP supplied the band edges' small steps from the k-mesh to the true extrema, and the spin–orbit shift", "in choosing the cells, any more or less N than a stoichiometric face has was priced at whichever end of the semiconductor's range of chemical potentials favours it least", "the search could add or remove outer atoms, so the element that meets the contact needn't be the one that usually ends this face"], "electron_barrier_eV": 2.11, "hole_barrier_eV": 3.49, "hse06_band_gap_eV": 5.61, "interface_energy_J_per_m2": 1.86, "interface_energy_with_no_reservoir_J_per_m2": 1.93, "values_are": "means over the cells", "cells_without_a_result": 0, "barrier_standard_error_eV": 0.27, "barrier_standard_error_is": "from the 0.27 eV by which such a contact's cells usually scatter", "chemical_potentials_against_the_elements_eV": {"Al": -1.63, "N": -1.63, "V": -0.15, "Sn": -0.08}, "cells": [{"contact_face": "(001)", "contact_strains_percent": [-1.0, -2.3], "area_angstrom2": 25.1, "formula": "Al27N27Sn11V7", "electron_barrier_eV": 2.11, "hole_barrier_eV": 3.49, "interface_energy_J_per_m2": 1.86, "rough_electron_barrier_at_the_opposite_face_eV": 1.62, "k_mesh": [6, 6, 1], "largest_force_eV_per_angstrom": 0.125, "relaxation_settled": true, "thickest_mixed_layer_angstrom": 0.0, "contact_atoms": 18, "contact_atoms_over_3.6_angstrom_from_the_semiconductors": 12, "structure_from_the_learned_potential": {"lattice_angstrom": [[4.659, 2.69, 0.0], [-4.659, 2.69, 0.0], [-1.604, -1.689, 36.911]], "species": ["Sn", "V", "V", "Sn", "Sn", "Sn", "Al", "Al", "Al", "N", "N", "N", "Al", "Al", "Al", "N", "N", "N", "Al", "Al", "Al", "N", "N", "N", "Al", "Al", "Al", "N", "N", "N", "Al", "Al", "Al", "N", "N", "N", "Al", "Al", "Al", "N", "N", "N", "Al", "Al", "Al", "N", "N", "N", "Al", "Al", "Al", "N", "N", "N", "Al", "Al", "Al", "N", "N", "N", "V", "V", "V", "Sn", "Sn", "Sn", "Sn", "V", "V", "Sn", "Sn", "Sn"], "cartesian_positions_angstrom": [[-3.101, 2.666, -16.226], [-0.775, 1.313, -15.343], [-0.773, 4.015, -15.308], [1.554, 2.664, -14.701], [-1.578, 2.667, -13.017], [0.038, 5.357, -13.014], [-1.543, 2.688, -10.312], [4.653, 2.69, -10.31], [1.555, 2.688, -9.758], [-3.103, 3.552, -9.658], [-1.526, 0.914, -9.645], [-0.024, 3.604, -9.646], [-3.104, 3.531, -7.717], [-1.504, 0.924, -7.71], [-0.046, 3.614, -7.712], [1.555, 2.688, -7.29], [-4.655, 2.689, -7.147], [-1.553, 2.69, -7.147], [-1.552, 2.69, -5.233], [0.002, 0.0, -5.234], [1.554, 2.689, -5.273], [1.554, 0.904, -4.706], [-1.561, 0.891, -4.707], [0.009, 3.582, -4.706], [1.553, 0.897, -2.781], [-1.553, 0.897, -2.781], [0.0, 3.586, -2.781], [-1.553, 2.69, -2.193], [0.0, 0.0, -2.193], [1.553, 2.69, -2.193], [-1.553, 2.69, -0.294], [0.0, 0.0, -0.294], [1.553, 2.69, -0.294], [1.553, 0.897, 0.294], [-1.553, 0.897, 0.294], [0.0, 3.586, 0.294], [1.553, 0.897, 2.193], [-1.553, 0.897, 2.193], [0.0, 3.586, 2.193], [-1.553, 2.69, 2.781], [0.0, 0.0, 2.781], [1.553, 2.69, 2.781], [-1.551, 2.691, 4.676], [0.0, -0.001, 4.675], [1.553, 2.69, 4.664], [1.552, 0.902, 5.282], [-1.558, 0.894, 5.281], [0.007, 3.583, 5.29], [3.095, 3.582, 7.16], [1.55, 0.91, 7.162], [0.015, 3.579, 7.175], [-1.561, 2.693, 7.756], [-0.007, 0.005, 7.762], [1.568, 2.682, 7.846], [-1.547, 2.703, 9.604], [-0.012, 5.368, 9.614], [1.594, 2.67, 9.767], [-0.011, 3.577, 10.203], [-3.132, 3.503, 10.348], [-1.498, 0.979, 10.359], [-2.5, 2.232, 12.069], [-0.056, 0.894, 12.088], [0.042, 3.8, 12.13], [2.259, 2.261, 13.026], [-0.828, 2.319, 14.438], [-3.922, 2.338, 14.535], [2.279, 2.311, 16.052], [-2.35, 2.307, 16.82], [-0.073, 0.992, 16.858], [-0.041, 3.674, 17.667], [-1.615, 0.979, 19.196], [1.517, 0.968, 19.186]]}, "structure_relaxed_in_r2scan": {"lattice_angstrom": [[4.659, 2.69, 0.0], [-4.659, 2.69, 0.0], [-1.698, -1.531, 36.903]], "species": ["Sn", "V", "V", "Sn", "Sn", "Sn", "Al", "Al", "Al", "N", "N", "N", "Al", "Al", "Al", "N", "N", "N", "Al", "Al", "Al", "N", "N", "N", "Al", "Al", "Al", "N", "N", "N", "Al", "Al", "Al", "N", "N", "N", "Al", "Al", "Al", "N", "N", "N", "Al", "Al", "Al", "N", "N", "N", "Al", "Al", "Al", "N", "N", "N", "Al", "Al", "Al", "N", "N", "N", "V", "V", "V", "Sn", "Sn", "Sn", "Sn", "V", "V", "Sn", "Sn", "Sn"], "cartesian_positions_angstrom": [[-3.102, 2.521, -16.146], [-0.77, 1.185, -15.342], [-0.77, 3.865, -15.292], [1.561, 2.522, -14.575], [-1.572, 2.531, -12.983], [0.032, 5.209, -12.985], [-1.532, 2.684, -10.314], [4.638, 2.683, -10.315], [1.553, 2.693, -10.158], [-3.107, 3.578, -9.69], [-1.555, 0.9, -9.649], [0.003, 3.59, -9.648], [-3.107, 3.577, -7.77], [-1.552, 0.902, -7.75], [-0.001, 3.591, -7.749], [1.553, 2.682, -7.173], [-4.66, 2.694, -7.171], [-1.553, 2.694, -7.171], [-1.557, 2.691, -5.269], [0.003, 0.001, -5.269], [1.553, 2.691, -5.271], [1.553, 0.901, -4.681], [-1.551, 0.896, -4.684], [-0.002, 3.585, -4.684], [1.553, 0.897, -2.781], [-1.553, 0.897, -2.781], [0.0, 3.586, -2.781], [-1.553, 2.69, -2.193], [0.0, 0.0, -2.193], [1.553, 2.69, -2.193], [-1.553, 2.69, -0.294], [0.0, 0.0, -0.294], [1.553, 2.69, -0.294], [1.553, 0.897, 0.294], [-1.553, 0.897, 0.294], [0.0, 3.586, 0.294], [1.553, 0.897, 2.193], [-1.553, 0.897, 2.193], [0.0, 3.586, 2.193], [-1.553, 2.69, 2.781], [0.0, 0.0, 2.781], [1.553, 2.69, 2.781], [-1.552, 2.691, 4.687], [0.0, -0.002, 4.687], [1.554, 2.69, 4.675], [1.552, 0.902, 5.266], [-1.557, 0.895, 5.265], [0.008, 3.582, 5.274], [3.095, 3.58, 7.166], [1.553, 0.91, 7.168], [0.017, 3.577, 7.182], [-1.557, 2.69, 7.726], [-0.004, 0.004, 7.729], [1.567, 2.683, 7.81], [-1.547, 2.703, 9.605], [-0.007, 5.369, 9.609], [1.596, 2.665, 9.773], [-0.005, 3.58, 10.171], [-3.131, 3.517, 10.29], [-1.508, 0.967, 10.304], [-2.563, 2.251, 12.037], [-0.148, 0.95, 12.054], [-0.051, 3.795, 12.121], [2.184, 2.287, 13.081], [-0.926, 2.332, 14.415], [-4.019, 2.339, 14.497], [2.192, 2.337, 16.018], [-2.474, 2.341, 16.839], [-0.13, 0.988, 16.897], [-0.14, 3.677, 17.635], [-1.71, 1.005, 19.203], [1.433, 0.987, 19.205]]}}], "notes_on_the_results": {"notes": ["the search could add or remove atoms at the chemical potentials given, as if from a reservoir, and the interface energy includes what that gained; had the two crystals been their only source, with pure elements left over, the same cells would give 1.93 J/m², or less if those elements reacted in turn"]}, "run_times": ["structure search with the learned potential PET-MAD (72 atoms): 295 s on 16 vCPUs (Intel Xeon).", "r²SCAN relaxation in our DFT code (72 atoms): 181 s on 16 vCPUs (AMD EPYC).", "r²SCAN single point in our DFT code (72 atoms): 232 s on 16 vCPUs (AMD EPYC)."]}